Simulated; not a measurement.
{"formula": "Y3Sc2Al3O12", "space_group": "Ia-3d", "property": "refractive index and optical absorption", "method": {"name": "r²SCAN by independent particles, moved to HSE06's gap, without excitons, local fields, phonons or spin–orbit coupling", "program": "dft", "known_error": "In our tests on 54 crystals with direct gaps over 1.2 eV, it missed the refractive index measured below the gap by 3% on average, while Abbe numbers were about a quarter too high, and absorption near the edge was often only half the measured."}, "notes": ["The onsets share the error of HSE06's gap. In our tests on 19 crystals other than halides to which it gave over 6 eV, HSE06 missed the measured gap, mostly an edge of absorption, by 0.65 eV on average, and was usually too narrow.", "The remaining notes are on the crystal's structure and ground state.", "The gap in r²SCAN is typically 20 to 30% too narrow, by our tests."], "structure": {"cell": {"a": 12.333}, "sites": [["Y", "24c", 0.125, 0, 0.25], ["Sc", "16a", 0, 0, 0], ["Al", "24d", 0.375, 0, 0.25], ["O", "96h", 0.0315, 0.0568, 0.6568]], "relaxed_in": "r²SCAN", "starting_structure": "a calculated one from the Materials Project"}, "values": {"refractive_index_at_long_wavelengths": 1.85, "electronic_permittivity": 3.43, "refractive_index_at_589_nm": 1.88, "abbe_number": 53, "onset_of_direct_absorption_at_1_per_μm_eV": 6.37, "onset_above_band_gap_eV": 0.26, "onset_of_direct_absorption_at_10_per_μm_eV": 7.22, "direct_absorption_at_589_nm_per_μm": 0, "efficiency_of_an_ideal_solar_cell_0.5_μm_thick_by_direct_absorption_percent": 0.0}, "measured": ["Measured: refractive index 1.86 (garnet, at 1060 nm)."], "ground_state": {"method": "r²SCAN", "program": "dft", "energy_above_hull_meV_per_atom": 0, "magnetic_order": "none"}, "notes_on_the_results": {"notes": ["Every transition is moved up by 1.15 eV, which makes the least direct gap 6.11 eV, as in HSE06. That is also its band gap.", "The transition across r²SCAN's least direct gap, at Γ, is forbidden or nearly so: its Kane energy 2|p|²/m is under 0.01 eV. The first transition at that point whose mean Kane energy is 1 eV or more lies 1.29 eV higher.", "Up to 13 eV, the mean ε₂, smoothed, has peaks of 3.4 at 7.7 eV and 6.7 at 10.4 eV."]}, "run_times": {"this_property": ["HSE06 single point with band energies (80 atoms, 2×2×2 k-mesh, bands at 1 k-point): 51 s on 32 vCPUs (AMD EPYC).", "r²SCAN single point with independent-particle optics, 2 runs (80 atoms, 3×3×3 k-mesh): 35 s (1 k-point for the optics, 238 empty bands) and 12 min (312 empty bands) on 16 vCPUs (AMD EPYC).", "Together these used 3.8 vCPU-hours."]}}